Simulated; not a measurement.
{"formula": "DyRu2P2", "space_group": "I4/mmm", "property": "plasma frequency and Fermi velocity", "method": {"name": "r²SCAN", "program": "Our DFT code and BoltzTraP2 26.3.1", "known_error": "In our tests on 28 metals, its plasma frequencies missed the measured ones by 13% in the median and were mostly too high, most of all in the magnets Fe and FeSn, at 1.7 and 2.6 times the measured."}, "notes": ["BoltzTraP2 interpolated the bands from 264 irreducible k-points. The sums over the Fermi surface are at 300 K, without spin–orbit coupling. The plasma frequency is Drude's, unscreened. All electrons are taken to have one mean free path λ, which isn't calculated. Correlations that make electrons heavier are left out.", "The remaining notes are on the crystal's structure and ground state.", "Dy is calculated as trivalent, with its 4f electrons held in the core, so their moment and levels are left out. Its PAW file is pslibrary's, regenerated with an added f projector that was set by agreement with VASP."], "values": {"plasma_frequency_eV": 4.35, "rms_fermi_velocity_1e5_m_per_s": 5.5, "resistivity_times_mean_free_path_1e-16_ohm_m2": 15.8, "lowest_plasma_frequency_eV": 3.76, "highest_plasma_frequency_eV": 5.35, "resistivity_times_mean_free_path_along_best_axis_1e-16_ohm_m2": 11.4, "resistivity_times_mean_free_path_along_worst_axis_1e-16_ohm_m2": 19.7}, "structure": {"cell": {"a": 4.029, "c": 9.526}, "sites": [["Dy", "2a", 0, 0, 0], ["Ru", "4d", 0, 0.5, 0.25], ["P", "4e", 0, 0, 0.3746]], "relaxed_in": "r²SCAN", "starting_structure": "a calculated one from the Materials Project"}, "ground_state": {"method": "r²SCAN", "program": "our DFT code", "energy_above_hull_meV_per_atom": 0, "magnetic_order_without_4f_moments": "none"}, "notes_on_the_results": {"notes": ["The plasma frequency is 3.76 eV in the ab plane and 5.35 along c, with a root mean square of 4.35. On their own k-mesh, these sums have 0.37 states per eV and atom at the Fermi level.", "The resistivity times λ is 19.7 × 10⁻¹⁶ Ω m² in the ab plane and 11.4 along c, with a harmonic mean of 15.8."]}, "run_times": {"this_property": ["Our DFT code, r²SCAN single point with band energies, 3 runs (5 atoms, 576 k-points): from 8 s (bands at 100 k-points) to 12 s (bands at 320 k-points) on 4 vCPUs (AMD EPYC), summing to 31 s.", "BoltzTraP2, band interpolation and Boltzmann transport, 2 runs (5 atoms, 4 bands): 7 s (100 irreducible k-points) and 7 s (264 irreducible k-points) on 4 vCPUs (AMD EPYC).", "Together these used 3.0 vCPU-minutes."]}}